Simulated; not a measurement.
{"material": "amorphous Hf₀.₉Si₀.₁O₂ on monolayer MoSe₂", "family": "amorphous insulators on monolayer channels", "design": {"channel": "MoSe2", "host": "Hf", "guest": "Si", "share": 0.1, "nitrogen": 0}, "what": "one periodic stack of amorphous Hf₀.₉Si₀.₁O₂ and monolayer MoSe₂, with two interfaces", "formula": "Hf36Mo12H8O84Se24Si4", "method": "A stack is periodic, with one perfect trigonal prismatic sheet of 12 formula units between the two faces of a film of the insulator. The film was melted and quenched alone by the learned potential PET-MAD, with every mass set to 25 u, and four hydrogens on each face, which extra anions balance (two H₂O in an oxide). Restraints kept it within 21 Å, the anions apart, and each hydrogen on an anion near its face. That potential, with D3's dispersion, laid the sheet on the film and set the stack's height. Then r²SCAN+rVV10 relaxed its atoms for up to about eight steps at Γ, and r²SCAN at one other k-point lined up the sheet and the film's middle by the potentials at their atoms. The insulator's edges are medians over 6 cells of the glass alone, which PET-MAD quenched and r²SCAN relaxed. They are from PBE0 with 1/ε∞ of exact exchange, in one snapshot of PET-MAD's zero-point and 300 K vibrations. The sheet is cut from the 2H crystal, as r²SCAN+rVV10 relaxes that. Its edges are the free sheet's in HSE06, each moved as spin–orbit coupling moves r²SCAN's. The code is our DFT code, but for the crystal, the spin–orbit shifts and the glass's ε∞, which are VASP's.", "check_against_measurements": {"summary": "This method failed its check, against 20 barriers for holes by photoemission on MoS₂ and WS₂ of one or more layers. A change of insulator was 1.31 eV off (root mean square), where 0.5 was allowed and predicting no change gives 1.28. The values were 1.0 eV off, and the worst, one each of TiO₂ and ZnO, 2.5 eV. Three changes of channel on silica were 0.95 eV off, against 0.57. Six conduction edges by internal photoemission were from 0.4 eV too low to 1.4 eV too high. These figures are from before hydrogen was tethered to the anions in the melt. The channel's gap, which the barrier for electrons subtracts, is unchecked, as are the density, the permittivity and the bonds.", "properties": {}}, "caveats": ["The barriers rest on the dipoles of the film's faces, which the potential and the assumed amount of hydrogen set, and the standard errors leave that out. The potential feels no long-range field, and nothing keeps a film unpolarised. So a stack's barriers are for the film's middle, between faces whose own can differ by 2 eV. An insulator that is grown on a sheet may meet it quite differently, and its screening of the sheet's gap isn't included.", "A stack has a gap if r²SCAN gives it over 0.3 eV at its one k-point. The others are averaged in, and the mean is unsound if they are the majority.", "By our own rule, a cell is partly crystallised if its cations' strongest Bragg peak is over half a perfect crystal's. Glassy ones have 0.15 to 0.4 of it, and some lie between.", "The hybrid's gaps of these glasses can miss those of real films by about 2 eV either way. Silica's is 9.9 eV against a measured 8.9 (Afanas'ev and Stesmans, 2000).", "The quick quench leaves defects in some films, such as molecules of water, or silicon with under four anions."], "this_stack": {"electron_barrier_ev": 2.161, "hole_barrier_ev": 2.517, "r2scan_gap_at_one_k_point_ev": 1.992}, "mean_of_all_stacks": {"electron_barrier_ev": 2.058, "hole_barrier_ev": 2.623, "percent_with_a_gap": 100.0}, "partly_crystallised": false, "strongest_bragg_peak_of_the_cations": 0.28, "closest_pair_across_without_hydrogen": {"atoms": "Se–O", "angstrom": 3.01}, "hydrogens_on_no_anion": 0, "oxygens_with_two_or_more_hydrogens": 0, "silicons_with_under_four_anions": 0, "quench_ps": 13.8, "structure_from_learned_potential": {"lattice_angstrom": [[11.46, 0.0, 0.0], [-5.73, 9.924, 0.0], [0.0, 0.0, 22.826]], "sites_fractional": [["Mo", 0.175, 0.6658, 0.0813], ["Se", 0.8387, 0.3295, 0.0093], ["Se", 0.8397, 0.3294, 0.1545], ["Mo", 0.3399, 0.9976, 0.0804], ["Se", 0.0068, 0.6615, 0.0109], ["Se", 0.0067, 0.6649, 0.1542], ["Mo", 0.1734, 0.1629, 0.0792], ["Se", 0.8399, 0.8296, 0.0072], ["Se", 0.839, 0.8301, 0.153], ["Mo", 0.3402, 0.4977, 0.0795], ["Se", 0.0054, 0.164, 0.0072], ["Se", 0.0043, 0.1594, 0.15], ["Mo", 0.5066, 0.8321, 0.0799], ["Se", 0.1723, 0.4978, 0.0078], ["Se", 0.1759, 0.5006, 0.1521], ["Mo", 0.5067, 0.3309, 0.0805], ["Se", 0.1723, 0.9952, 0.0073], ["Se", 0.1732, 0.9976, 0.1525], ["Mo", 0.674, 0.6642, 0.0799], ["Se", 0.3407, 0.331, 0.0071], ["Se", 0.3381, 0.3297, 0.1519], ["Mo", 0.8369, 0.9943, 0.0794], ["Se", 0.507, 0.6647, 0.007], ["Se", 0.5071, 0.6659, 0.1508], ["Mo", 0.6722, 0.1631, 0.0813], ["Se", 0.3392, 0.8307, 0.0077], ["Se", 0.3412, 0.8331, 0.1533], ["Mo", 0.8391, 0.496, 0.0821], ["Se", 0.507, 0.1645, 0.0082], ["Se", 0.5053, 0.1644, 0.1532], ["Mo", 0.0059, 0.8301, 0.0809], ["Se", 0.6747, 0.4968, 0.008], ["Se", 0.672, 0.4978, 0.1534], ["Mo", 0.0062, 0.3309, 0.0807], ["Se", 0.6722, 0.9979, 0.0073], ["Se", 0.6724, 0.9961, 0.153], ["Si", 0.7247, 0.9383, 0.4619], ["O", 0.6582, 0.1639, 0.8805], ["Hf", 0.1273, 0.7713, 0.5683], ["O", 0.7921, 0.5705, 0.6258], ["O", 0.8616, 0.3537, 0.4188], ["O", 0.7921, 0.0248, 0.6686], ["O", 0.1265, 0.5968, 0.5787], ["O", 0.2513, 0.9941, 0.4233], ["O", 0.4006, 0.7054, 0.5886], ["O", 0.0227, 0.2944, 0.702], ["Si", 0.2608, 0.8561, 0.424], ["Hf", 0.5698, 0.5752, 0.7654], ["Hf", 0.2497, 0.3075, 0.4225], ["O", 0.6004, 0.1086, 0.2989], ["Hf", 0.2093, 0.3744, 0.7638], ["O", 0.9064, 0.4639, 0.887], ["Hf", 0.9253, 0.2794, 0.4891], ["Hf", 0.2768, 0.4617, 0.307], ["Hf", 0.8118, 0.4808, 0.6963], ["Hf", 0.4472, 0.88, 0.5415], ["O", 0.2484, 0.5479, 0.7025], ["Hf", 0.592, 0.0451, 0.8126], ["Hf", 0.4318, 0.1711, 0.4646], ["O", 0.3174, 0.3202, 0.3319], ["O", 0.9205, 0.5112, 0.3265], ["O", 0.2604, 0.4452, 0.6063], ["O", 0.0541, 0.1982, 0.4786], ["O", 0.828, 0.3508, 0.7614], ["Hf", 0.9873, 0.4858, 0.8102], ["O", 0.0996, 0.4824, 0.468], ["Hf", 0.1238, 0.7636, 0.7268], ["Hf", 0.834, 0.9367, 0.7453], ["Hf", 0.1733, 0.2595, 0.5589], ["Hf", 0.6592, 0.2083, 0.5675], ["O", 0.0075, 0.9988, 0.7052], ["O", 0.2497, 0.8115, 0.4936], ["O", 0.4039, 0.8826, 0.4], ["O", 0.8299, 0.3738, 0.5301], ["O", 0.7137, 0.6527, 0.3372], ["O", 0.8479, 0.2169, 0.324], ["Hf", 0.5322, 0.4506, 0.35], ["O", 0.3075, 0.8971, 0.599], ["O", 0.8913, 0.9165, 0.8231], ["Si", 0.4892, 0.1469, 0.3226], ["Hf", 0.2516, 0.0671, 0.7769], ["O", 0.3999, 0.0633, 0.8295], ["Hf", 0.4238, 0.5962, 0.6497], ["O", 0.0753, 0.9077, 0.5411], ["Hf", 0.0077, 0.1667, 0.3216], ["Hf", 0.4358, 0.7234, 0.3909], ["O", 0.2503, 0.1677, 0.4942], ["O", 0.0024, 0.0737, 0.5862], ["O", 0.2312, 0.9766, 0.6957], ["O", 0.6241, 0.4497, 0.7205], ["O", 0.9155, 0.6203, 0.7661], ["O", 0.8529, 0.9362, 0.4904], ["O", 0.0201, 0.5586, 0.6881], ["O", 0.4174, 0.5364, 0.3851], ["O", 0.143, 0.7429, 0.3835], ["Hf", 0.1373, 0.9806, 0.3294], ["Hf", 0.3621, 0.705, 0.7745], ["O", 0.1057, 0.3304, 0.2609], ["O", 0.534, 0.8308, 0.3095], ["Hf", 0.9059, 0.6853, 0.3637], ["O", 0.0845, 0.3881, 0.8174], ["Hf", 0.0992, 0.993, 0.6353], ["O", 0.3348, 0.8345, 0.7183], ["Si", 0.7068, 0.6254, 0.5901], ["O", 0.389, 0.4296, 0.7087], ["O", 0.2594, 0.1949, 0.6235], ["Hf", 0.4334, 0.0215, 0.671], ["Hf", 0.0507, 0.0011, 0.4692], ["Hf", 0.0627, 0.5359, 0.3906], ["O", 0.7048, 0.4642, 0.3926], ["O", 0.5372, 0.1692, 0.3923], ["O", 0.103, 0.8721, 0.7911], ["O", 0.5932, 0.0932, 0.7269], ["O", 0.1077, 0.1151, 0.3872], ["O", 0.5157, 0.7093, 0.7206], ["O", 0.7289, 0.6036, 0.5214], ["O", 0.4704, 0.5261, 0.2726], ["O", 0.6416, 0.8437, 0.4067], ["O", 0.0439, 0.338, 0.5656], ["O", 0.4164, 0.1837, 0.725], ["Hf", 0.766, 0.475, 0.4791], ["Hf", 0.4567, 0.3203, 0.6656], ["O", 0.9472, 0.718, 0.8963], ["O", 0.6307, 0.8942, 0.5202], ["O", 0.1675, 0.66, 0.7941], ["O", 0.0875, 0.079, 0.2751], ["O", 0.4406, 0.3314, 0.422], ["O", 0.4891, 0.8522, 0.8258], ["O", 0.211, 0.2105, 0.7898], ["Hf", 0.8094, 0.1935, 0.71], ["O", 0.0133, 0.7996, 0.2984], ["O", 0.3344, 0.0547, 0.3068], ["O", 0.3916, 0.7007, 0.4762], ["O", 0.0481, 0.7897, 0.6442], ["O", 0.7461, 0.7811, 0.603], ["O", 0.5067, 0.0645, 0.5079], ["Hf", 0.2532, 0.5558, 0.5272], ["O", 0.7949, 0.1394, 0.5478], ["O", 0.7514, 0.7379, 0.7408], ["O", 0.788, 0.3099, 0.6473], ["Hf", 0.0863, 0.4504, 0.6444], ["O", 0.5155, 0.2042, 0.6217], ["O", 0.5469, 0.5282, 0.6136], ["O", 0.9439, 0.6075, 0.4413], ["O", 0.5881, 0.3106, 0.5118], ["Hf", 0.7948, 0.9737, 0.5852], ["O", 0.6721, 0.5998, 0.837], ["O", 0.2928, 0.4136, 0.4991], ["O", 0.3753, 0.5386, 0.8038], ["O", 0.5634, 0.0048, 0.6104], ["O", 0.5668, 0.3109, 0.3039], ["O", 0.7724, 0.0854, 0.4314], ["O", 0.9826, 0.8638, 0.4044], ["O", 0.2529, 0.6104, 0.3436], ["O", 0.122, 0.3564, 0.3712], ["O", 0.8354, 0.9889, 0.3181], ["Hf", 0.6941, 0.0173, 0.3445], ["Hf", 0.8662, 0.7344, 0.822], ["Hf", 0.7604, 0.3292, 0.3443], ["O", 0.7722, 0.0665, 0.7822], ["H", 0.1057, 0.2984, 0.2215], ["H", 0.5297, 0.6059, 0.2506], ["H", 0.4788, 0.8412, 0.2804], ["H", 0.7159, 0.7312, 0.3202], ["H", 0.0417, 0.7776, 0.9028], ["H", 0.4283, 0.1147, 0.8655], ["H", 0.9033, 0.5417, 0.9024], ["H", 0.7316, 0.2547, 0.8865]]}, "structure_after_r2scan": {"lattice_angstrom": [[11.46, 0.0, 0.0], [-5.73, 9.924, 0.0], [0.0, 0.0, 22.826]], "sites_fractional": [["Mo", 0.2766, 0.7101, 0.0814], ["Se", 0.9432, 0.3761, 0.0078], ["Se", 0.9408, 0.3767, 0.1527], ["Mo", 0.4425, 0.0431, 0.0805], ["Se", 0.1109, 0.7098, 0.008], ["Se", 0.1087, 0.7109, 0.1535], ["Mo", 0.2782, 0.21, 0.0785], ["Se", 0.9416, 0.8753, 0.0065], ["Se", 0.9428, 0.8772, 0.153], ["Mo", 0.4423, 0.5423, 0.0811], ["Se", 0.1088, 0.2099, 0.0064], ["Se", 0.1096, 0.2051, 0.1491], ["Mo", 0.6094, 0.8774, 0.0808], ["Se", 0.2766, 0.5439, 0.0082], ["Se", 0.2754, 0.5422, 0.1543], ["Mo", 0.6093, 0.3773, 0.0812], ["Se", 0.277, 0.0425, 0.0063], ["Se", 0.2756, 0.0438, 0.1527], ["Mo", 0.777, 0.7101, 0.0805], ["Se", 0.445, 0.3789, 0.007], ["Se", 0.4414, 0.3741, 0.1532], ["Mo", 0.9402, 0.0409, 0.0789], ["Se", 0.6088, 0.7096, 0.0081], ["Se", 0.6105, 0.7107, 0.1532], ["Mo", 0.7755, 0.2096, 0.0803], ["Se", 0.4425, 0.8761, 0.008], ["Se", 0.443, 0.8776, 0.1539], ["Mo", 0.9426, 0.5433, 0.0804], ["Se", 0.6088, 0.2115, 0.0084], ["Se", 0.6093, 0.2101, 0.1535], ["Mo", 0.1091, 0.8772, 0.0799], ["Se", 0.7754, 0.5428, 0.0082], ["Se", 0.7768, 0.5439, 0.1541], ["Mo", 0.1091, 0.3765, 0.0803], ["Se", 0.7737, 0.0428, 0.0066], ["Se", 0.7769, 0.0438, 0.1534], ["Si", 0.7, 0.9297, 0.4624], ["O", 0.6316, 0.1326, 0.8818], ["Hf", 0.0976, 0.7589, 0.567], ["O", 0.7615, 0.556, 0.6264], ["O", 0.8324, 0.3456, 0.4206], ["O", 0.7652, 0.0123, 0.6686], ["O", 0.1028, 0.5872, 0.5786], ["O", 0.2254, 0.9849, 0.424], ["O", 0.3768, 0.6961, 0.5886], ["O", 0.9956, 0.2817, 0.7011], ["Si", 0.2345, 0.8467, 0.4242], ["Hf", 0.5383, 0.5594, 0.7667], ["Hf", 0.2261, 0.304, 0.4216], ["O", 0.5762, 0.1015, 0.2994], ["Hf", 0.1746, 0.3614, 0.7629], ["O", 0.8451, 0.4085, 0.887], ["Hf", 0.8976, 0.2688, 0.4898], ["Hf", 0.2536, 0.4594, 0.3051], ["Hf", 0.7814, 0.4647, 0.6963], ["Hf", 0.4193, 0.8694, 0.5411], ["O", 0.2194, 0.5369, 0.7017], ["Hf", 0.5587, 0.0271, 0.8121], ["Hf", 0.4055, 0.1627, 0.4647], ["O", 0.2922, 0.3171, 0.3291], ["O", 0.8966, 0.5035, 0.3281], ["O", 0.2333, 0.4353, 0.6059], ["O", 0.0287, 0.1901, 0.4785], ["O", 0.8057, 0.3396, 0.7613], ["Hf", 0.9518, 0.4757, 0.815], ["O", 0.0728, 0.4713, 0.4686], ["Hf", 0.0947, 0.7487, 0.7252], ["Hf", 0.8031, 0.9193, 0.7453], ["Hf", 0.1472, 0.2497, 0.5591], ["Hf", 0.6306, 0.1972, 0.568], ["O", 0.9783, 0.9836, 0.7052], ["O", 0.2218, 0.799, 0.4933], ["O", 0.3781, 0.8729, 0.401], ["O", 0.8028, 0.3635, 0.5313], ["O", 0.6912, 0.6447, 0.3365], ["O", 0.8239, 0.2115, 0.3256], ["Hf", 0.5076, 0.4445, 0.349], ["O", 0.2783, 0.8836, 0.5986], ["O", 0.8625, 0.8991, 0.8229], ["Si", 0.4646, 0.1387, 0.3234], ["Hf", 0.2157, 0.0528, 0.7752], ["O", 0.3636, 0.0394, 0.8259], ["Hf", 0.3959, 0.5853, 0.6501], ["O", 0.0522, 0.9007, 0.5402], ["Hf", 0.9853, 0.1626, 0.321], ["Hf", 0.4125, 0.7157, 0.3913], ["O", 0.2255, 0.1605, 0.4948], ["O", 0.9753, 0.0629, 0.5858], ["O", 0.2022, 0.9628, 0.6946], ["O", 0.5941, 0.4343, 0.7215], ["O", 0.8837, 0.6024, 0.7654], ["O", 0.8284, 0.9275, 0.4903], ["O", 0.9896, 0.5475, 0.6854], ["O", 0.3896, 0.5259, 0.3866], ["O", 0.1159, 0.7328, 0.3841], ["Hf", 0.1122, 0.9741, 0.3294], ["Hf", 0.3289, 0.689, 0.7747], ["O", 0.0797, 0.3275, 0.2605], ["O", 0.5106, 0.8245, 0.3098], ["Hf", 0.884, 0.6788, 0.364], ["O", 0.0531, 0.3813, 0.8163], ["Hf", 0.071, 0.9811, 0.6347], ["O", 0.3043, 0.8185, 0.717], ["Si", 0.678, 0.6129, 0.5904], ["O", 0.358, 0.4165, 0.7087], ["O", 0.2307, 0.1837, 0.6242], ["Hf", 0.4041, 0.0076, 0.671], ["Hf", 0.0271, 0.9949, 0.4689], ["Hf", 0.0389, 0.5264, 0.3909], ["O", 0.6777, 0.4562, 0.3932], ["O", 0.5143, 0.1617, 0.3931], ["O", 0.0696, 0.8565, 0.7884], ["O", 0.5644, 0.0824, 0.727], ["O", 0.0856, 0.111, 0.3867], ["O", 0.4874, 0.6965, 0.7216], ["O", 0.7002, 0.591, 0.5218], ["O", 0.449, 0.5301, 0.2735], ["O", 0.6178, 0.8369, 0.4066], ["O", 0.0158, 0.3257, 0.5661], ["O", 0.3842, 0.1687, 0.7263], ["Hf", 0.7401, 0.4642, 0.4791], ["Hf", 0.4259, 0.3059, 0.6672], ["O", 0.9291, 0.6758, 0.8875], ["O", 0.6047, 0.8851, 0.5202], ["O", 0.1357, 0.6471, 0.7942], ["O", 0.0632, 0.0724, 0.2749], ["O", 0.4122, 0.3186, 0.4194], ["O", 0.4556, 0.835, 0.826], ["O", 0.1756, 0.1971, 0.7876], ["Hf", 0.7812, 0.1791, 0.7109], ["O", 0.9904, 0.7922, 0.2986], ["O", 0.3093, 0.0462, 0.3081], ["O", 0.3667, 0.6916, 0.4762], ["O", 0.0189, 0.7773, 0.6426], ["O", 0.7209, 0.7703, 0.6028], ["O", 0.4789, 0.054, 0.5079], ["Hf", 0.2285, 0.5467, 0.527], ["O", 0.7672, 0.1286, 0.5485], ["O", 0.722, 0.7204, 0.741], ["O", 0.7569, 0.2938, 0.648], ["Hf", 0.0574, 0.4391, 0.6437], ["O", 0.4858, 0.1923, 0.6223], ["O", 0.5189, 0.5173, 0.6143], ["O", 0.9185, 0.6002, 0.4432], ["O", 0.5611, 0.3008, 0.5121], ["Hf", 0.7686, 0.9633, 0.5851], ["O", 0.6424, 0.5847, 0.8377], ["O", 0.267, 0.4044, 0.4993], ["O", 0.343, 0.5242, 0.8036], ["O", 0.5347, 0.9937, 0.6105], ["O", 0.5395, 0.3026, 0.3044], ["O", 0.7489, 0.0778, 0.4324], ["O", 0.9597, 0.8588, 0.4034], ["O", 0.23, 0.6052, 0.3447], ["O", 0.0976, 0.3526, 0.371], ["O", 0.8136, 0.9843, 0.3188], ["Hf", 0.6711, 0.0109, 0.3449], ["Hf", 0.8367, 0.7167, 0.8217], ["Hf", 0.7347, 0.322, 0.3453], ["O", 0.7391, 0.0467, 0.7811], ["H", 0.0899, 0.298, 0.2216], ["H", 0.5095, 0.6129, 0.2533], ["H", 0.4551, 0.8366, 0.2813], ["H", 0.6938, 0.7221, 0.3181], ["H", 0.0203, 0.7359, 0.9], ["H", 0.3391, 0.0076, 0.8655], ["H", 0.8411, 0.4785, 0.9091], ["H", 0.6993, 0.226, 0.8891]]}, "definitions": "The barrier for holes is the channel's valence edge less the insulator's, and that for electrons is the insulator's conduction edge less the channel's. By our own rule, the glass's valence edge passes over one filled level for every 20 anions, which in oxides usually puts it 0.2 to 0.7 eV under the highest, and with nitrogen can put it further. Its conduction edge passes over up to as many empty levels that are spread over fewer than ten atoms.", "run_times": ["r²SCAN and HSE06 on the channel in our DFT code, 2 runs (3 to 12 atoms): 10 to 58 s each on 16 vCPUs (AMD EPYC).", "melt, quench and vibrations of the glass with PET-MAD, 6 runs (99 atoms): 1,576 to 2,757 s each on 4 vCPUs (AMD EPYC).", "r²SCAN relaxation of the glass in our DFT code, 6 runs (99 atoms): 158 to 299 s each on 16 vCPUs (AMD EPYC, Intel Xeon).", "levels of the glass in our DFT code, once with HSE06 and twice with dielectric-dependent PBE0, 6 runs (99 atoms): 419 to 753 s each on 16 vCPUs (AMD EPYC, Intel Xeon).", "melt and quench of the film with PET-MAD, 16 runs (132 atoms): 830 to 1,833 s each on 4 vCPUs (AMD EPYC, Intel Xeon).", "relaxation of the sheet on the film with PET-MAD and D3, 16 runs (168 atoms): 547 to 897 s each on 4 vCPUs (AMD EPYC).", "r²SCAN+rVV10 relaxation of the stack in our DFT code, 16 runs (168 atoms): 97 to 411 s each on 16 vCPUs (AMD EPYC, Intel Xeon)."]}